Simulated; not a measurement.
{"film": "amorphous In–Ga oxide (In:Ga = 1:1)", "defect": "one H in an oxygen vacancy", "method": "Plane-wave PAW DFT in VASP 6.6.1, with the potentials In_d, Ga_d_GW, Zn, O and H, at 450 eV, in a periodic amorphous cell of about 72 metal atoms, made self-consistent at the one k-point (¼, ¼, ¼). Each run begins with a rough one in PBEsol, which in a charged cell gives a BRMIX warning, as it starts from neutral atoms. Every run is a single point at a structure that r²SCAN relaxed in our DFT code, in a cell that a learned potential had quenched. A defect's structure is a minimum from a search about one site. It needn't be the lowest there, nor its charge the stable one. The cell has one defect for about 100 O, and a uniform background cancels any charge. Its O are matched to the perfect film's by the least movement, which also names any vacant site, and a distance from the defect is from the nearest of that site and its H. r²SCAN and LAK are meta-GGAs, and HSE06 is a screened hybrid. A hyperfine coupling, as ESR or ENDOR sees it, is between the cell's one unpaired electron and a nucleus, with the atoms at rest, scalar relativity and no spin–orbit coupling. It has an isotropic (Fermi contact) part and a dipolar one, and its principal values include both. The core's polarisation is included for O, and left out for the metals. The nuclear g-factors are 5.586 for ¹H, −0.758 for ¹⁷O, 1.231 for ¹¹⁵In, 1.344 for ⁶⁹Ga and 0.350 for ⁶⁷Zn, from PySCF's table. An atom's spin is that within its own sphere, so the atoms' spins add up to less than one, and H's small sphere holds only about 37% of a neutral H atom's. The spread is the share of the atoms over which the spin lies, by the participation ratio of their spins' sizes. The pattern's standard deviation is that in field of all the ESR lines together, resolved splittings included, from the couplings of all the cell's In, Ga and H, taken as those isotopes, over all directions, at a g of 2 and in a much greater field. It isn't one line's width, and where one nucleus gives most of it, ESR may see separate lines. In, Ga and Zn count as bonded to O within 2.65, 2.35 and 2.5 Å, and to H within 2.45, 2.2 and 2.25, and H to O within 1.3.", "film's_making": "The film is modelled by 8 cubic, periodic and stoichiometric cells of 180 atoms, with no surface and no hydrogen of their own. A learned potential cooled each from a melt, at 10 K/ps from 1,900 to 700 K, at no pressure. r²SCAN relaxed the cells to zero pressure, though a cube keeps a shear stress of about 1 GPa, and aged them: it put a vacancy (neutral, and +2) or a proton at each O, or a hydride beside each metal atom, relaxed, undid that and relaxed again, and kept any form that was over 0.04 eV lower with no O–O or metal–metal bond. A wider search can still find lower ones. A sputtered or ALD film isn't made so, and its structure may differ.", "known_errors": "Such a form is almost never the stable one, and many sites have none. Of about 2,100, 99% lay over the mean of the two neighbouring charges in HSE06, and a neutral H atom by 1.7 to 3.2 eV. In eight small radicals in r²SCAN, each element's largest principal values were on average within 3% of those of PySCF with all electrons. In another, whose spin lies in a p orbital of O, r²SCAN's isotropic part there was 50% too large, and HSE06's 4%. At a Zn with spin in its d shell, the core's term that is left out can exceed the isotropic coupling. In six defects' cells in r²SCAN, four k-points moved the largest isotropic coupling by at most 3%, though in three the gap closed, so a larger cell, which wasn't tried, might not hold the electron so. LAK's and HSE06's values are at r²SCAN's structure, and would differ at their own. No second code has repeated a film.", "lab_check": "Against the largest principal values at ten nuclei, of interstitial Zn in ZnSe, H in CaF₂, muonium in MgO and the radicals ZnH, GaO and InO, HSE06's median miss was 5%, with eight within 30%, which passes our bars of 15% and three quarters. r²SCAN's was 5%, and LAK's 6%. But the only Ga and In among them, in GaO and InO, were 46 and 68% too small in HSE06, 30 and 44% in r²SCAN, and 10 and 12% in LAK. We found no measured coupling of a vacancy, or in a film.", "series": "Hyperfine couplings: single H atoms in oxygen vacancies in amorphous In–Ga oxide (In:Ga = 1:1)", "cell": {"name": "cell 7, site 116", "atoms_with_no_defect": "In36 Ga36 O108", "side_Å": 13.26, "film's_density_g/cm³": 6.02}, "charge": "0", "hydrogen_is": "H on metal", "metals_about_the_vacant_site_in_the_perfect_film": "Ga3", "electrons": "one more than O²⁻, OH⁻, H⁻ and H₂ need", "energy_over_the_mean_of_the_two_neighbouring_charges'_forms_in_HSE06_in_dft,_which_is_positive_if_this_form_is_never_the_stable_one_eV": 1.61, "spin's_spread": {"r²SCAN": 0.044, "LAK": 0.044, "HSE06": 0.039}, "atom_with_the_most_spin_in_its_sphere": {"r²SCAN": "Ga 39", "LAK": "Ga 39", "HSE06": "Ga 39"}, "nuclei,_which_are_any_H_and_the_atoms_with_the_most_spin_or_contact_density": [{"nucleus": "¹H of atom 179", "neighbours_(and_how_many_O_each_metal_has)": "Ga at 1.61 Å (3 O), Ga at 2.00 Å (5 O); nearest O at 2.53 and 2.54 Å", "spin_in_s,_p_and_d": {"r²SCAN": "0.010 0.000 0.000", "LAK": "0.010 0.000 0.000", "HSE06": "0.008 0.000 0.000"}, "isotropic_coupling_MHz": {"r²SCAN": 38.0, "LAK": 38.5, "HSE06": 31.7}, "principal_values_MHz": {"r²SCAN": [35.1, 35.9, 43.0], "LAK": [35.7, 36.5, 43.4], "HSE06": [28.6, 29.3, 37.2]}}, {"nucleus": "⁶⁹Ga of atom 39", "neighbours": "O at 1.85, 1.86 and 1.87 Å; nearest metal In at 3.02 Å", "from_the_defect_Å": 1.77, "in_the_perfect_film": "O at 1.82, 1.87, 1.88 and 1.89 Å; nearest metal In at 3.04 Å", "moved_from_there_Å": 0.27, "spin_in_s,_p_and_d": {"r²SCAN": "0.079 0.105 0.007", "LAK": "0.080 0.104 0.007", "HSE06": "0.080 0.107 0.009"}, "isotropic_coupling_MHz": {"r²SCAN": 1492, "LAK": 1527, "HSE06": 1485}, "principal_values_MHz": {"r²SCAN": [1424, 1426, 1625], "LAK": [1455, 1457, 1669], "HSE06": [1415, 1417, 1623]}}, {"nucleus": "¹¹⁵In of atom 1", "neighbours": "O at 2.04, 2.05 and 2.11 Å; nearest metal Ga at 3.02 Å", "from_the_defect_Å": 1.97, "in_the_perfect_film": "O at 2.04, 2.05, 2.11 and 2.11 Å; nearest metal Ga at 3.36 Å", "moved_from_there_Å": 0.17, "spin_in_s,_p_and_d": {"r²SCAN": "0.026 0.057 0.016", "LAK": "0.025 0.061 0.015", "HSE06": "0.032 0.059 0.017"}, "isotropic_coupling_MHz": {"r²SCAN": 759, "LAK": 734, "HSE06": 843}, "principal_values_MHz": {"r²SCAN": [685, 696, 896], "LAK": [657, 667, 880], "HSE06": [763, 773, 994]}}, {"nucleus": "¹⁷O of atom 83", "neighbours_(and_how_many_O_each_metal_has)": "Ga at 1.87 Å (4 O), Ga at 1.97 Å (5 O), In at 2.11 Å (3 O)", "from_the_defect_Å": 3.3, "in_the_perfect_film": "Ga at 1.85 Å (4 O), Ga at 1.98 Å (5 O), In at 2.11 Å (4 O)", "moved_from_there_Å": 0.1, "spin_in_s,_p_and_d": {"r²SCAN": "0.002 0.059 0.000", "LAK": "0.003 0.058 0.000", "HSE06": "0.003 0.053 0.000"}, "isotropic_coupling_MHz": {"r²SCAN": -18.7, "HSE06": -19.4}, "principal_values_MHz": {"r²SCAN": [-6.2, -6.9, -42.9], "LAK": [-10.4, -11.0, -44.2], "HSE06": [-8.0, -8.7, -41.6]}}, {"nucleus": "¹⁷O of atom 177", "neighbours_(and_how_many_O_each_metal_has)": "Ga at 1.94 Å (4 O), Ga at 2.04 Å (5 O), In at 2.05 Å (3 O)", "from_the_defect_Å": 3.24, "in_the_perfect_film": "Ga at 1.94 Å (4 O), Ga at 1.97 Å (5 O), In at 2.04 Å (4 O)", "moved_from_there_Å": 0.16, "spin_in_s,_p_and_d": {"r²SCAN": "0.002 0.049 0.000", "LAK": "0.002 0.050 0.000", "HSE06": "0.003 0.050 0.000"}, "isotropic_coupling_MHz": {"r²SCAN": -18.8, "HSE06": -18.3}, "principal_values_MHz": {"r²SCAN": [-8.7, -9.1, -38.5], "LAK": [-11.0, -11.2, -39.1], "HSE06": [-8.1, -8.6, -38.2]}}, {"nucleus": "⁶⁹Ga of atom 68", "neighbours": "O at 1.82, 1.83 and 1.85 Å; H at 1.61 Å; nearest metal Ga at 3.18 Å", "from_the_defect_Å": 1.61, "in_the_perfect_film": "O at 1.83, 1.83, 1.85 and 1.92 Å; nearest metal Ga at 3.18 Å", "moved_from_there_Å": 0.72, "spin_in_s,_p_and_d": {"r²SCAN": "0.002 0.004 0.001", "LAK": "0.002 0.004 0.001", "HSE06": "0.002 0.004 0.001"}, "isotropic_coupling_MHz": {"r²SCAN": 36.0, "LAK": 37.7, "HSE06": 33.2}, "principal_values_MHz": {"r²SCAN": [32.7, 33.2, 42.1], "LAK": [34.4, 34.8, 43.8], "HSE06": [30.1, 30.6, 38.8]}}, {"nucleus": "¹¹⁵In of atom 21", "neighbours": "O at 2.02, 2.15, 2.18, 2.18, 2.24 and 2.25 Å; nearest metal In at 3.13 Å", "from_the_defect_Å": 5.2, "in_the_perfect_film": "O at 2.03, 2.16, 2.16, 2.18, 2.22 and 2.23 Å; nearest metal In at 3.12 Å", "moved_from_there_Å": 0.06, "spin_in_s,_p_and_d": {"r²SCAN": "0.002 0.001 0.001", "LAK": "0.002 0.002 0.001", "HSE06": "0.002 0.002 0.001"}, "isotropic_coupling_MHz": {"r²SCAN": 53.9, "LAK": 48.7, "HSE06": 53.2}, "principal_values_MHz": {"r²SCAN": [51.5, 51.7, 58.4], "LAK": [46.3, 46.4, 53.5], "HSE06": [50.8, 50.9, 57.8]}}], "ESR_pattern's_standard_deviation_mT": {"whole": {"r²SCAN": 98.9, "LAK": 97.8, "HSE06": 105.8}, "without_the_nucleus_that_adds_most": {"r²SCAN": 60.1, "LAK": 61.4, "HSE06": 59.8}}, "run_times": ["r²SCAN single point with spin, and hyperfine couplings, in VASP (180 atoms): 1,486 s on 16 vCPUs (Intel Xeon).", "LAK single point with spin, and hyperfine couplings, in VASP (180 atoms): 3,110 s on 16 vCPUs (AMD EPYC).", "HSE06 single point with spin, and hyperfine couplings, in VASP (180 atoms): 4,506 s on 32 vCPUs (AMD EPYC)."]}